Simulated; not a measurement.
{"formula": "PtN2", "space_group": "Pa-3", "property": "lattice thermal conductivity", "of": {"temperature_K": 300}, "method": {"name": "the phonons' Boltzmann equation with three-phonon, four-phonon and isotope scattering, and wave-like tunnelling between branches, on forces from r²SCAN", "program": "The DFT code, phono3py 4.13 and FourPhonon 1.3, with our own scripts for the force constants", "known_error": "In our test of r²SCAN near 300 K on 44 crystals that are bonded in three dimensions, it lay typically 13% above single crystals' measured values and 50% above polycrystals', and one in ten was off by a factor of 2."}, "notes": ["The conductivity is a mean over directions, for the perfect lattice as it is at 0 K, whether or not that survives to this temperature.", "The force constants were fitted to the forces in 62 randomly displaced supercells, with Born charges found by perturbation theory with r²SCAN.", "The strongest bonds set the cubic forces' share, which says little of a loosely held atom.", "The carriers' medians are weighted by the heat that each mode carries, and that of the free path needn't be the product of the other two. These medians follow whichever modes still carry the heat, so more scattering can raise them.", "Branches are counted from the lowest at each wavevector.", "The phonons' mesh has 729 wavevectors, and a listed mode's share of the heat is that of all its equivalent wavevectors together. The modes nearest Γ also stand for the longer waves that the mesh misses, so their shares, and those of the lowest frequencies, depend on the mesh.", "The grains' walls are taken to scatter every phonon.", "Wavevectors q are in the reciprocal axes of the conventional cell.", "The values leave out spin–orbit coupling.", "The remaining notes are on the crystal's structure and ground state.", "The gap in r²SCAN is typically 20 to 30% too narrow, by our tests."], "caution": "The crystal's structure or ground state is in some doubt; see the notes after the results.", "structure": {"cell": {"a": 4.82}, "sites": [["Pt", "4a", 0, 0, 0], ["N", "8c", 0.4151, 0.4151, 0.4151]], "relaxed_in": "r²SCAN", "starting_structure": "a calculated one from the Open Quantum Materials Database"}, "values": {"conductivity_W_per_m_K": 280, "isotopically_pure_conductivity_W_per_m_K": 300, "conductivity_in_100_nm_grains_W_per_m_K": 52, "frequency_below_which_heat_is_carried_in_100_nm_grains_cm-1": {"50%": 158, "90%": 524}, "percent_of_heat_by_the_lowest_three_branches_in_100_nm_grains": 59, "lattice_thermal_diffusivity_mm2_per_s": 110, "isochoric_heat_capacity_MJ_per_m3_K": 2.62, "heat_carriers": {"median_free_path_nm": 630, "median_speed_km_per_s": 3.7, "median_lifetime_ps": 130, "percent_of_heat_capacity_that_carries_half_the_heat": 3.3}, "frequency_below_which_heat_is_carried_cm-1": {"50%": 122, "90%": 205}, "percent_of_heat_by_frequency_cm-1": {"0 to 50": 8, "50 to 75": 10, "75 to 100": 14, "100 to 125": 24, "125 to 150": 18, "150 to 175": 12, "175 to 200": 4, "200 to 225": 3, "225 to 250": 4, "over 250": 3}, "percent_of_heat_by_branch": {"1": 39, "2": 22, "3": 20, "4": 5, "5": 2, "6": 0, "7 to 36": 11}, "modes_that_carry_the_most_heat": [{"branch": 2, "at": "q = (1/9, 0, 0)", "equivalent_wavevectors": 6, "frequency_cm-1": 26, "speed_km_per_s": 3.4, "lifetime_ps": 1200, "percent_of_heat": 3.0}, {"branch": 1, "at": "q = (1/9, 0, 0)", "equivalent_wavevectors": 6, "frequency_cm-1": 26, "speed_km_per_s": 3.4, "lifetime_ps": 1100, "percent_of_heat": 2.6}, {"branch": 3, "at": "q = (2/9, 1/9, 1/9)", "equivalent_wavevectors": 24, "frequency_cm-1": 121, "speed_km_per_s": 6.1, "lifetime_ps": 120, "percent_of_heat": 2.5}, {"branch": 3, "at": "q = (2/9, 2/9, 1/9)", "equivalent_wavevectors": 24, "frequency_cm-1": 142, "speed_km_per_s": 5.6, "lifetime_ps": 140, "percent_of_heat": 2.4}, {"branch": 3, "at": "q = (1/9, 1/9, 1/9)", "equivalent_wavevectors": 8, "frequency_cm-1": 82, "speed_km_per_s": 6.0, "lifetime_ps": 280, "percent_of_heat": 2.2}, {"branch": 3, "at": "q = (1/9, 1/9, 0)", "equivalent_wavevectors": 12, "frequency_cm-1": 71, "speed_km_per_s": 6.4, "lifetime_ps": 140, "percent_of_heat": 2.1}, {"branch": 1, "at": "q = (1/9, 1/9, 0)", "equivalent_wavevectors": 12, "frequency_cm-1": 36, "speed_km_per_s": 3.4, "lifetime_ps": 500, "percent_of_heat": 2.1}, {"branch": 2, "at": "q = (1/3, 1/9, 1/9)", "equivalent_wavevectors": 24, "frequency_cm-1": 101, "speed_km_per_s": 4.2, "lifetime_ps": 160, "percent_of_heat": 1.5}], "heat_capacity_weighted_anharmonic_linewidth_percent_of_frequency": 0.21, "cubic_forces_at_classical_thermal_displacements_percent_of_harmonic": 8, "four_phonon_percent_of_heat_carrying_phonons_scattering": 2, "tunnelling_percent_of_conductivity": 0}, "ground_state": {"method": "r²SCAN", "program": "dft", "energy_above_hull_meV_per_atom": 359, "magnetic_order": "none"}, "notes_on_the_results": {"notes": ["The conductivity would be 3% higher without four-phonon scattering, and 9% lower in the relaxation-time approximation.", "Our own correction for the longest sound waves, which phono3py's mesh samples poorly, gives 6% of the conductivity.", "By the fitted force constants, the lowest optical mode at Γ is 179 cm⁻¹, with 97% of its kinetic energy on Pt; and the lowest mode of the waves that double the cell, at X, is 124 cm⁻¹, moving the atoms mostly across the wavevector, with 90% of its kinetic energy on Pt and 10% on N.", "A separate calculation of its harmonic spectrum, by frozen waves, found no imaginary mode at its own wavevectors.", "The remaining notes are on the crystal's structure and ground state.", "Learned potentials relaxed some other structures of this formula and put them higher, and DFT didn't calculate them, so one may still be lower."]}, "run_times": {"this_property": ["Drawing of randomly displaced supercells: 1 s on 4 vCPUs (AMD EPYC).", "r²SCAN single point, 54 runs: from 8 s (48 atoms, 16 k-points) to 29 s (60 atoms, 25 k-points) on 16 vCPUs, summing to 12 min.", "r²SCAN single point, 12 runs (36 atoms): from 18 s (18 k-points) to 24 s (24 k-points) on 4 vCPUs (AMD EPYC), summing to 4.4 min.", "r²SCAN DFPT permittivity and Born charges with their ground state (12 atoms, 128 k-points, 432-point k-mesh for the density and further k-points of its own for the field's response): 38 s on 4 vCPUs (AMD EPYC).", "phono3py and FourPhonon, phonon Boltzmann transport with three-phonon scattering and randomly sampled four-phonon processes, after a fit of force constants to given forces (12 atoms, 729 three-phonon q-points): 91 s on 16 vCPUs (Intel Xeon).", "Together these used 3.9 vCPU-hours."]}}